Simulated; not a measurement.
{"formula": "AlNbO4", "space_group": "Pnc2", "property": "piezoelectric response", "method": {"name": "r²SCAN, from the Berry phases and stresses of strained cells, the Born charges and the vibrations at Γ, at 0 K", "program": "dft", "known_error": "In our tests of r²SCAN on three crystals like wurtzite, d₃₃ was 2 to 20% from the measured one, and a soft crystal's coefficients, or those whose electrons' and atoms' parts largely cancel, can be much further off."}, "notes": ["The coefficients are the independent ones of one domain, in Voigt's notation, with x along a and y in the plane of a and b. e is for a held strain, and d for a free crystal. Both change sign in the inverted crystal.", "The remaining notes are on the crystal's structure and ground state.", "In a wide-gap oxide of Ti, V, Nb, Ta, Mo or W, the gap in r²SCAN is typically 0 to 15% below the measured edge of absorption, by our tests."], "structure": {"cell": {"a": 4.82, "b": 4.601, "c": 5.459}, "sites": [["Al", "2a", 0, 0, 0], ["Nb", "2b", 0.5, 0, 0.3577], ["O", "4c", 0.1741, 0.2341, 0.2687], ["O", "4c", 0.3172, 0.7161, 0.544]], "relaxed_in": "r²SCAN", "starting_structure": "a guess, made by putting other elements into a known structure and scaling its cell"}, "values": {"largest_longitudinal_e_C_per_m2": 1.25, "largest_longitudinal_d_pC_per_N": 9.5, "largest_shear_d_pC_per_N": 22.2, "size_of_hydrostatic_d_pC_per_N": 1.1, "largest_longitudinal_g_mV_m_per_N": 43.8, "largest_thickness_coupling_k2_percent": 2.3, "largest_shear_thickness_coupling_k2_percent": 13.4, "largest_clamped_film_e31f_C_per_m2": 1.96, "largest_harvesting_figure_GPa": 18.9, "e_C_per_m2": {"e15": -1.3, "e24": 1.53, "e31": -0.12, "e32": 0.43, "e33": -0.53}, "d_pC_per_N": {"d15": -22.2, "d24": 21.9, "d31": -0.7, "d32": 2.8, "d33": -3.2}, "elastic_constants_GPa": {"C11": 405, "C12": 167, "C13": 96.0, "C22": 383, "C23": 165, "C33": 291, "C44": 69.7, "C55": 58.4, "C66": 111}}, "ground_state": {"method": "r²SCAN", "program": "dft", "energy_above_hull_meV_per_atom": 40, "magnetic_order": "none"}, "notes_on_the_results": {"notes": ["The longitudinal e is largest in size along (x, y, z) = (0.00, 0.84, 0.54), at +1.25 C/m². Of that, −0.15 comes from the electrons with the atoms held, and +1.40 from the atoms' shifts, to which the vibration at 223 cm⁻¹ (46% O, 40% Nb and 14% Al, by kinetic energy) gives +0.84.", "A plate's most nearly longitudinal thickness vibration has a coupling k² of up to 2.3%, with the plate's normal along (x, y, z) = (0.65, 0.00, 0.76). Along it, the static permittivity with the cell held is 21.3, and the stiffness against stretching is 273 GPa. A shear thickness vibration's k² is up to 13.4%, with the normal along b. Its motion is along (x, y, z) = (0.00, 0.00, 1.00), with an e of 1.53 C/m² in size and a stiffness at zero field of 69.7 GPa. The static permittivity along that normal is 24.4.", "In a film that its substrate holds in the plane, the transverse coefficient e₃₁,f, which is the charge on its faces for a stretch in the plane, is up to 1.96 C/m² in size, with the film's normal along (x, y, z) = (0.19, 0.83, 0.53). With that normal, e₃₁,f is −1.96 C/m² for a stretch along (x, y, z) = (0.19, −0.56, 0.81), against −0.28 for one across that. Of the −1.96, +0.07 comes from the electrons with the atoms held, and −2.03 from the atoms' shifts, to which the vibration at 223 cm⁻¹ (46% O, 40% Nb and 14% Al, by kinetic energy) gives −1.25. The harvesting figure e₃₁,f²/ε is up to 18.9 GPa, with the normal along (x, y, z) = (0.00, 0.81, 0.58), where e₃₁,f is 1.94 C/m² in size and the film's relative permittivity is 22.7.", "In size, the largest longitudinal d is 9.5 pC/N, along (x, y, z) = (0.78, 0.00, 0.62). The largest voltage coefficient g of a plate with electrodes on its faces, which is d over the free crystal's permittivity, both along its normal, is 43.8 mV m/N, along (x, y, z) = (0.71, 0.00, 0.70). The largest shear coefficient of any cut is 22.2 pC/N in size, with the field along a, and the shear in a plane that contains the field. The hydrostatic coefficient, which is the polarisation that an equal pressure on all sides gives, is 1.1 pC/N in size. For a field along the polar axis, in whichever sense gives the larger result, the least of the three principal strain coefficients is −2.8 pC/N.", "The remaining notes are on the crystal's structure and ground state.", "The crystal lies 40 meV per atom above another structure of this formula, one from the Materials Project in space group C2/m."]}, "run_times": {"this_property": ["r²SCAN DFPT Γ-point phonons, permittivity and Born charges with their ground state (12 atoms, 96 k-points, further k-points of its own for the field's response): 58 s on 16 vCPUs (Intel Xeon).", "r²SCAN single point with Berry-phase polarisation, 7 runs (12 atoms, 150 k-points): 5 to 7 s each on 4 vCPUs (AMD EPYC), summing to 46 s.", "Together these used 19 vCPU-minutes."]}}